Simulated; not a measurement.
{"formula": "VNiRuRh", "space_group": "Pmmm", "property": "electric field gradients and quadrupole couplings", "method": {"name": "r²SCAN", "program": "our DFT code", "known_error": "In our tests on 74 crystals, 83 quadrupole couplings of various elements lay typically 10% from the measured ones, and within 25% four times in five, though small ones can be far off."}, "notes": ["The gradients are for atoms at rest. Vzz is the tensor's principal value of largest size. A coupling is the size of eQVzz/h, for the isotope's tabulated quadrupole moment Q (Stone, IAEA, INDC(NDS)-0833, 2021).", "The gradient at Ni is less sure than the known error says. In our repeats of gradients over 0.3 × 10²¹ V/m² that passed our other checks, our DFT code's and VASP's sizes differed by over a quarter at 17 of 48 sites of Ni and 12 of 44 of Ir, against 4% of all others."], "caution": "Some of these results are doubtful; see the notes after them.", "values": {"sites": {"V": {"Vzz_1e21_V_per_m2": -0.99, "asymmetry": 0.69, "Vzz_axis": "along a", "isotope": "51V", "quadrupole_coupling_size_MHz": 1.24, "highest_NQR_line_MHz": 0.252}, "Ni": {"Vzz_1e21_V_per_m2": 0.52, "asymmetry": 0.28, "isotope": "61Ni", "quadrupole_coupling_size_MHz": 2.03, "highest_NQR_line_MHz": 1.03}, "Ru": {"Vzz_1e21_V_per_m2": -4.86, "asymmetry": 0.87, "isotope": "101Ru", "quadrupole_coupling_size_MHz": 54.1, "highest_NQR_line_MHz": 14.6}, "Rh": {"Vzz_1e21_V_per_m2": 3.99, "asymmetry": 0.18}}}, "structure": {"cell": {"a": 3.519, "b": 3.732, "c": 3.835}, "sites": [["V", "1a", 0, 0, 0], ["Ni", "1g", 0, 0.5, 0.5], ["Ru", "1f", 0.5, 0.5, 0], ["Rh", "1d", 0.5, 0, 0.5]], "relaxed_in": "r²SCAN", "starting_structure": "a calculated one from the Alexandria database"}, "ground_state": {"method": "r²SCAN", "program": "our DFT code", "energy_above_hull_meV_per_atom": 22, "magnetic_order": "none"}, "notes_on_the_results": {"notes": ["By Löwdin's projections, V's d orbitals hold 3.85 electrons, and dxy + dx²−y² − (dxz + dyz)/2 − dz² is −0.06, with z along the axis of Vzz. These counts move charge from anions to cations, so they compare only between sites with like neighbours, and to about 0.03 electron. A positive imbalance makes Vzz more positive, but uneven p orbitals, which aren't counted, often outweigh it.", "At Ni, Ru and Rh, a coarser mesh of k-points may change the gradient by up to a quarter, or by 0.04 × 10²¹ V/m² where it is small.", "Where the asymmetry is near 1, Vzz's sign and axis say little."]}, "run_times": {"this_property": ["Our DFT code, r²SCAN single point with electric field gradients, 2 runs (4 atoms): 12 s (7,616 k-points) and 36 s (19,404 k-points) on 16 vCPUs (AMD EPYC).", "Our DFT code, r²SCAN single point (4 atoms, 4,056 k-points): 43 s on 4 vCPUs (AMD EPYC).", "Together these used 16 vCPU-minutes."]}}